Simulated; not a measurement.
{"formula": "Ta4WRh", "space_group": "P4/mmm", "property": "plasma frequency and Fermi velocity", "method": {"name": "r²SCAN", "program": "The DFT code and BoltzTraP2 26.3.1", "known_error": "In our tests on 28 metals, its plasma frequencies missed the measured ones by 13% in the median and were mostly too high, most of all in the magnets Fe and FeSn, at 1.7 and 2.6 times the measured."}, "notes": ["BoltzTraP2 interpolated the bands from 480 irreducible k-points. The sums over the Fermi surface are at 300 K, without spin–orbit coupling. The plasma frequency is Drude's, unscreened. All electrons are taken to have one mean free path λ, which isn't calculated. Correlations that make electrons heavier are left out."], "structure": {"cell": {"a": 3.225, "c": 9.739}, "sites": [["Ta", "2g", 0, 0, 0.3384], ["Ta", "2h", 0.5, 0.5, 0.1641], ["W", "1a", 0, 0, 0], ["Rh", "1d", 0.5, 0.5, 0.5]], "relaxed_in": "r²SCAN", "starting_structure": "a calculated one from the Alexandria database"}, "values": {"plasma_frequency_eV": 5.33, "rms_fermi_velocity_1e5_m_per_s": 5.62, "resistivity_times_mean_free_path_1e-16_ohm_m2": 11.4, "lowest_plasma_frequency_eV": 4.18, "highest_plasma_frequency_eV": 5.82, "resistivity_times_mean_free_path_along_best_axis_1e-16_ohm_m2": 9.39, "resistivity_times_mean_free_path_along_worst_axis_1e-16_ohm_m2": 19.6}, "ground_state": {"method": "r²SCAN", "program": "dft", "energy_above_hull_meV_per_atom": 39, "magnetic_order": "none"}, "notes_on_the_results": {"notes": ["The plasma frequency is 5.82 eV in the ab plane and 4.18 along c, with a root mean square of 5.33. On their own k-mesh, these sums have 0.58 states per eV and atom at the Fermi level.", "The resistivity times λ is 9.39 × 10⁻¹⁶ Ω m² in the ab plane and 19.6 along c, with a harmonic mean of 11.4."]}, "run_times": {"this_property": ["r²SCAN single point with band energies, 4 runs (6 atoms, 432 k-points): from 13 s (bands at 84 k-points) to 24 s (bands at 320 k-points) on 4 vCPUs (AMD EPYC), summing to 77 s.", "r²SCAN single point with band energies (6 atoms, 432 k-points, bands at 480 k-points): 10 s on 16 vCPUs (AMD EPYC).", "BoltzTraP2, band interpolation and Boltzmann transport, 3 runs (6 atoms, 7 bands): from 5 s (198 irreducible k-points) to 8 s (84 irreducible k-points) on 4 vCPUs (AMD EPYC), summing to 19 s.", "Together these used 9.1 vCPU-minutes."]}}